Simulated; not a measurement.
{"formula": "C19H16F4O", "space_group": "P-1", "property": "Bader charges", "method": {"name": "r²SCAN+rVV10, with Bader's analysis of the density", "program": "our DFT code", "known_error": "In our tests on over 100 crystals, our DFT code's and VASP's mean charges of an element differed by 0.01 e in the median, and by about 0.3 e at most, in perchlorates, where our DFT code's match a calculation with all the electrons."}, "notes": ["Sites are numbered by element in the order of the structure's list, and are given only where an element's atoms differ by 0.05 e or more.", "A Bader charge is not an oxidation state: in a salt it's usually smaller, and in an alloy it also counts how the atoms share the space.", "Our own script averages the atoms' charges, and gives any maximum of the density on a bond between two like atoms of a non-metal or metalloid to those atoms.", "The remaining notes are on the crystal's structure and ground state.", "In a crystal of molecules, the gap in r²SCAN+rVV10 was typically 35 to 45% narrower than by G₀W₀ in our tests."], "structure": {"cell": {"a": 8.32, "b": 10.146, "c": 10.323, "alpha": 64.17, "beta": 76.81, "gamma": 86.6}, "sites": [["C", "2i", 0.0181, 0.0318, 0.1479], ["C", "2i", 0.0125, 0.0611, 0.7], ["C", "2i", 0.0683, 0.8058, 0.3549], ["C", "2i", 0.0599, 0.8364, 0.903], ["C", "2i", 0.123, 0.019, 0.6011], ["C", "2i", 0.1386, 0.6927, 0.4064], ["C", "2i", 0.1661, 0.7943, 0.8036], ["C", "2i", 0.1895, 0.462, 0.6097], ["C", "2i", 0.1975, 0.8858, 0.6529], ["C", "2i", 0.2224, 0.5626, 0.4606], ["C", "2i", 0.2578, 0.4268, 0.0339], ["C", "2i", 0.2726, 0.3335, 0.6623], ["C", "2i", 0.2793, 0.2886, 0.1681], ["C", "2i", 0.3471, 0.526, 0.3664], ["C", "2i", 0.3956, 0.2975, 0.5671], ["C", "2i", 0.4047, 0.1863, 0.1327], ["C", "2i", 0.4154, 0.0511, 0.2738], ["C", "2i", 0.4307, 0.3992, 0.4178], ["C", "2i", 0.4712, 0.063, 0.7472], ["H", "2i", 0.036, 0.7653, 0.0205], ["H", "2i", 0.1031, -0.0005, 0.0715], ["H", "2i", 0.1468, 0.0916, 0.4841], ["H", "2i", 0.1598, 0.2285, 0.2247], ["H", "2i", 0.1656, 0.4945, 0.0664], ["H", "2i", 0.2243, 0.6903, 0.8433], ["H", "2i", 0.2168, 0.4006, 0.9542], ["H", "2i", 0.2806, 0.853, 0.576], ["H", "2i", 0.2919, 0.9987, 0.3288], ["H", "2i", 0.3168, 0.3185, 0.2471], ["H", "2i", 0.3428, 0.0218, 0.7936], ["H", "2i", 0.3739, 0.4921, 0.9773], ["H", "2i", 0.3673, 0.1546, 0.0545], ["H", "2i", 0.4562, 0.0841, 0.3496], ["H", "2i", 0.4739, 0.7563, 0.9224], ["H", "2i", 0.4895, 0.8927, 0.1848], ["O", "2i", 0.4864, 0.1796, 0.5988], ["F", "2i", 0.0726, 0.4888, 0.7064], ["F", "2i", 0.2306, 0.2441, 0.8073], ["F", "2i", 0.3893, 0.6178, 0.223], ["F", "2i", 0.4481, 0.6283, 0.6762]], "relaxed_in": "r²SCAN+rVV10", "starting_structure": "a measured one from the Crystallography Open Database"}, "values": {"mean_charges_e": {"C": 0.18, "H": 0.03, "O": -1.14, "F": -0.68}, "charges_of_unlike_sites_e": {"C1": -0.03, "C2": 0.08, "C3": -0.19, "C4": -0.04, "C5": -0.04, "C6": -0.14, "C7": -0.04, "C8": 0.62, "C9": -0.03, "C10": 0.18, "C11": -0.01, "C12": 0.6, "C13": 0.04, "C14": 0.6, "C15": 0.7, "C16": 0.03, "C17": 0.03, "C18": 0.6, "C19": 0.42, "H1": 0.07, "H2": 0.06, "H3": 0.07, "H4": 0.0, "H5": 0.01, "H6": 0.07, "H7": 0.01, "H8": 0.09, "H9": 0.01, "H10": -0.01, "H11": 0.06, "H12": 0.0, "H13": -0.01, "H14": 0.02, "H15": 0.0, "H16": 0.04}, "mean_basin_volumes_Å3": {"C": 9.6, "H": 6.7, "O": 13.3, "F": 15.7}}, "ground_state": {"method": "r²SCAN+rVV10", "program": "our DFT code", "energy_above_hull_meV_per_atom": 277, "magnetic_order": "none"}, "notes_on_the_results": {"notes": ["The basins leave out 4% of the cell, where the density is under 0.001 electrons per bohr³.", "The remaining notes are on the crystal's structure and ground state.", "Its volume ends 7% smaller than in the measured structure from which it began. The calculation leaves out thermal and zero-point expansion."]}, "run_times": {"this_property": ["Our DFT code, r²SCAN+rVV10 single point with Bader charges (80 atoms, 60 k-points): 56 s on 16 vCPUs (Intel Xeon)."]}}